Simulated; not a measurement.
{"formula": "K2Cm2Ti3O10", "space_group": "I4/mmm", "property": "band gap", "method": {"name": "HSE06, without phonons or spin–orbit coupling, but for the values that name the coupling", "program": "dft", "known_error": "We have no test on such magnets, and in our tests on four magnetic dioxides of actinides HSE06 missed the measured gap by 0.3 eV on average."}, "notes": ["Whether the gap is direct is judged in the zone of the magnetic cell, which is twice as large as the crystal's primitive cell and folds its bands.", "That is with the moments along c, and is only an estimate, since a magnet's band edges may be other states in the two methods.", "The remaining notes are on the crystal's structure and ground state.", "Nearly all the compounds of Cm from which the hull is built are copies of like elements' compounds, so a missing competing phase is likelier than usual.", "r²SCAN can choose the wrong magnetic order, or give one to a crystal that really has none."], "caution": "The crystal's structure or ground state is in some doubt; see the notes after the results.", "values": {"band_gap_eV": 3.46, "gap_type": "direct", "least_direct_gap_eV": 3.46, "band_gap_with_spin_orbit_eV": 3.25}, "structure": {"cell": {"a": 3.856, "c": 29.533}, "sites": [["K", "4e", 0, 0, 0.2921], ["Cm", "4e", 0, 0, 0.4281], ["Ti", "2a", 0, 0, 0], ["Ti", "4e", 0, 0, 0.1394], ["O", "4c", 0, 0.5, 0], ["O", "4e", 0, 0, 0.0646], ["O", "4e", 0, 0, 0.1986], ["O", "8g", 0, 0.5, 0.1257]], "relaxed_in": "r²SCAN", "starting_structure": "a guess, made by putting other elements into another crystal's structure, with its cell estimated from like compounds, by learned potentials and a fit to DFT's volumes"}, "ground_state": {"method": "r²SCAN", "program": "dft", "energy_above_hull_meV_per_atom": 15, "band_gap_eV": 2.31, "band_gap_with_spin_orbit_eV": 2.1, "magnetic_order": "antiferromagnetic"}, "notes_on_the_results": {"notes": ["The gap with spin–orbit coupling is HSE06's, less the 0.21 eV that the coupling takes from the gap in r²SCAN on this structure.", "The remaining notes are on the crystal's structure and ground state.", "The ground state's band edges weren't searched for again with spin–orbit coupling, so its gap with that may be too wide."]}, "run_times": {"this_property": ["HSE06 single point with band energies (34 atoms, 20 k-points, bands at 4 k-points, spin-polarised): 7.8 min on 16 vCPUs (Intel Xeon)."]}}